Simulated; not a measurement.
{"formula": "InAs", "space_group": "F-43m", "property": "the optical frequencies, with the atoms that move in each", "method": {"name": "lattice dynamics at Γ, starting from the crystal as relaxed in revPBE", "program": "our DFT code", "run_in": "revPBE", "as_run": ["Our DFT code calculated the vibrations at Γ by perturbation theory in revPBE, for the relaxed crystal."], "in_general": "The harmonic frequencies at the zone centre of the primitive cell are calculated in the ground state's own method and magnetic order, for a metal or an insulator. They leave out the longitudinal shift, anharmonicity and the rest of the zone, so they can't show that a crystal is stable. Against 15 or more crystals' measurements, r²SCAN's and HSE06's highest frequency was typically 2 or 3% off, more if soft. Our DFT code gives the force constants, or VASP the forces on displaced atoms, from which our own scripts take them. The scripts impose the crystal's symmetry and the acoustic sum rule, and find the modes."}, "notes": ["Our DFT code calculated the vibrations at Γ by perturbation theory in revPBE, for the relaxed crystal."], "values": {"lowest_optical_vibration_at_Γ_in_cm⁻¹": 194, "highest_vibration_at_Γ_without_the_longitudinal_shift_in_cm⁻¹": 194}, "structure": {"cell": {"a": 6.235}, "sites": [["In", "4a", 0, 0, 0], ["As", "4c", 0.25, 0.25, 0.25]], "relaxed_in": "revPBE", "starting_structure": "a measured one from the Crystallography Open Database"}, "notes_on_the_results": {"notes": ["Optical vibrations at Γ in cm⁻¹: 194 (×3). Its kinetic energy is 61% As and 39% In.", "Each element's frequency in cm⁻¹, if one of its atoms moved in every primitive cell, all in step, with the other atoms held, as a root mean square over sites and directions: In 122 and As 151. The root mean square of all the frequencies at Γ, with the three acoustic ones as zero, is 137 cm⁻¹."]}, "run_times": {"this_calculation": ["Our DFT code, revPBE DFPT Γ-point phonons with their ground state (2 atoms, 15×15×15 k-mesh): 49 s on 4 vCPUs (Intel Xeon)."]}}